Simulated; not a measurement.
{"formula": "La3Al3Si2", "space_group": "Cmcm", "property": "electric field gradients and quadrupole couplings", "method": {"name": "r²SCAN", "program": "dft", "known_error": "In our tests on 74 crystals, 83 quadrupole couplings of various elements lay typically 10% from the measured ones, and within 25% four times in five, though small ones can be far off."}, "notes": ["The gradients are for atoms at rest. Vzz is the tensor's principal value of largest size. A coupling is the size of eQVzz/h, for the isotope's tabulated quadrupole moment Q (Stone, IAEA, INDC(NDS)-0833, 2021). A site's number counts its element's sites in the structure's order."], "caution": "Some of these results are doubtful; see the notes after them.", "structure": {"cell": {"a": 4.177, "b": 11.755, "c": 16.318}, "sites": [["La", "4c", 0, 0.0509, 0.25], ["La", "8f", 0, 0.3472, 0.0894], ["Al", "4c", 0, 0.7747, 0.25], ["Al", "8f", 0, 0.0672, 0.0593], ["Si", "8f", 0, 0.3584, 0.6207]], "relaxed_in": "r²SCAN", "starting_structure": "a calculated one from the Alexandria database"}, "values": {"sites": {"La1": {"Vzz_1e21_V_per_m2": -6.04, "asymmetry": 0.04, "isotope": "139La", "quadrupole_coupling_size_MHz": 30.1, "highest_NQR_line_MHz": 6.44}, "La2": {"Vzz_1e21_V_per_m2": 5.93, "asymmetry": 0.96, "isotope": "139La", "quadrupole_coupling_size_MHz": 29.6, "highest_NQR_line_MHz": 5.71}, "Al1": {"Vzz_1e21_V_per_m2": -1.31, "asymmetry": 0.29, "Vzz_axis": "along b", "isotope": "27Al", "quadrupole_coupling_size_MHz": 4.63, "highest_NQR_line_MHz": 1.37}, "Al2": {"Vzz_1e21_V_per_m2": -0.83, "asymmetry": 0.91, "Vzz_axis": "at 64° to its shortest bond (to Si)", "isotope": "27Al", "quadrupole_coupling_size_MHz": 2.92, "highest_NQR_line_MHz": 0.785}, "Si": {"Vzz_1e21_V_per_m2": 1.93, "asymmetry": 0.68}}}, "ground_state": {"method": "r²SCAN", "program": "dft", "energy_above_hull_meV_per_atom": 60, "magnetic_order": "none"}, "notes_on_the_results": {"notes": ["By Löwdin's projections, Al1's p orbital along the axis of Vzz holds 0.78 electrons, and the two across it 0.70 each on average; Al2's p orbital along the axis of Vzz holds 0.79 electrons, and the two across it 0.75 each on average. These counts move charge from anions to cations, so they compare only between sites with like neighbours, and to about 0.03 electron. In our tests an imbalance of under 0.2 electron followed the gradient poorly.", "At La1, La2 and Si, a coarser mesh of k-points may change the gradient by up to a quarter, or by 0.04 × 10²¹ V/m² where it is small.", "Where the asymmetry is near 1, Vzz's sign and axis say little."]}, "run_times": {"this_property": ["r²SCAN single point with electric field gradients, 2 runs (16 atoms): 10 s (216 k-points) and 18 s (480 k-points) on 16 vCPUs (AMD EPYC).", "r²SCAN single point (16 atoms, 216 k-points): 17 s on 16 vCPUs (AMD EPYC).", "Together these used 12 vCPU-minutes."]}}